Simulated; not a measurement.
{"material": "amorphous Sn₆₂Zn₃₈ oxide", "nominal_atomic_percent": {"O": 61.83, "Sn": 23.66, "Zn": 14.5}, "how_its_cells_were_made": "The learned potential PET-MAD-S 1.6 cooled 6 melts of about 101 atoms (starting temperature 3200 to 3600 K) at 71 to 230 K/ps, with its pressure corrected to DFT's, to 45% of their starting temperature, and then to 300 K in a few ps. VASP, in r²SCAN+rVV10 without spin, then relaxed each glass's atoms and volume at 0 K. Springs kept the hot anions from pairing. So fast a quench leaves more disorder than a real glass has, and the composition may really crystallise or unmix.", "cell": "Number 1 of 6. One cell's values scatter about the glass's.", "atoms_in_the_cell": {"O": 63, "Sn": 24, "Zn": 15}, "structure": {"method": "A learned potential's quench, last relaxed in r²SCAN+rVV10 by our DFT code.", "cubic_cell_side_angstrom": 10.933, "positions_angstrom": {"O": [[8.67, 0.04, 9.78], [9.64, 1.49, 0.62], [4.71, 7.8, 0.31], [9.58, 9.08, 7.95], [2.9, 3.7, 2.89], [1.1, 2.71, 7.65], [7.04, 4.81, 7.12], [3.32, 3.34, 5.54], [0.74, 5.42, 4.22], [2.85, 5.51, 9.83], [0.6, 5.07, 1.63], [1.7, 10.08, 1.67], [5.66, 6.73, 3.96], [9.06, 2.9, 8.94], [0.93, 1.94, 1.81], [7.13, 8.99, 1.68], [5.51, 3.88, 0.43], [8.87, 1.2, 6.75], [2.54, 8.71, 9.91], [7.6, 7.82, 8.98], [7.15, 6.27, 1.74], [3.85, 1.12, 2.56], [2.0, 8.08, 7.0], [9.6, 3.72, 6.46], [6.69, 10.31, 6.89], [8.83, 9.82, 4.87], [2.91, 6.54, 4.65], [9.45, 5.73, 8.11], [6.01, 5.59, 9.75], [9.89, 7.36, 2.66], [8.51, 1.19, 3.65], [6.58, 2.19, 8.99], [0.64, 10.67, 6.85], [3.99, 5.85, 7.17], [0.67, 6.99, 9.41], [6.39, 7.37, 6.38], [6.35, 10.66, 3.95], [0.64, 1.48, 4.59], [1.28, 5.38, 7.24], [9.07, 6.24, 10.81], [3.46, 2.41, 0.24], [9.71, 3.49, 2.8], [1.06, 0.42, 10.23], [8.37, 3.57, 0.63], [6.8, 1.25, 1.04], [0.99, 8.93, 4.77], [3.15, 10.8, 7.92], [4.03, 9.09, 5.34], [4.14, 5.83, 1.91], [6.08, 10.18, 9.66], [9.78, 8.71, 10.8], [6.1, 3.37, 3.16], [8.4, 5.49, 4.38], [1.8, 7.43, 1.97], [3.35, 0.63, 5.22], [10.19, 7.25, 5.94], [4.03, 2.8, 8.11], [4.52, 7.96, 8.33], [0.34, 3.97, 10.15], [4.29, 9.03, 2.59], [3.96, 10.52, 0.21], [6.45, 2.1, 5.96], [10.01, 10.19, 2.13]], "Sn": [[10.57, 4.06, 8.26], [9.65, 7.37, 9.17], [7.72, 2.91, 7.37], [9.97, 5.41, 3.22], [8.6, 7.66, 1.18], [2.4, 9.98, 6.18], [2.4, 0.9, 0.91], [10.26, 9.28, 6.06], [7.56, 0.45, 5.42], [4.6, 7.17, 5.6], [4.56, 3.03, 1.94], [4.43, 10.56, 3.85], [7.67, 9.8, 8.46], [5.53, 7.44, 2.12], [7.96, 1.91, 10.41], [1.15, 6.77, 5.67], [2.8, 4.06, 7.27], [6.21, 6.49, 8.1], [2.99, 8.71, 0.96], [10.3, 10.62, 0.12], [2.61, 7.08, 8.64], [2.36, 5.63, 2.83], [10.55, 3.28, 0.95], [4.21, 9.73, 9.23]], "Zn": [[1.06, 5.71, 10.78], [4.45, 5.61, 10.89], [2.22, 2.4, 4.23], [7.73, 2.53, 2.46], [0.46, 8.83, 2.8], [4.59, 2.04, 6.32], [7.34, 5.05, 0.07], [6.0, 10.51, 0.65], [6.68, 5.1, 3.68], [8.71, 5.65, 6.26], [8.15, 10.28, 2.91], [4.89, 2.88, 9.79], [10.45, 1.12, 3.11], [1.41, 0.91, 8.38], [10.49, 2.01, 6.0]]}}, "density": {"method": "The volume that VASP's r²SCAN+rVV10 gave after the learned potential's quench.", "known_error": "It was 4% from the measured density (root mean square) in 45 oxide glasses and dense films.", "g_per_cm3": 6.15}, "thermal_conductivity": {"method": "Calculated by the harmonic theory of Allen and Feldman, in r²SCAN+rVV10 without spin, by our plane-wave PAW DFT code. That relaxed the cell's atoms again at its volume, to 0.003 eV/Å, and found its force constants by perturbation theory, at 500 eV and Γ. They were interpolated to 4×4×4 wavevectors, with the long-ranged forces of the Born charges. A mode's diffusivity sums its couplings to the others by the heat flux, and we gave that sum's delta function a Gaussian's standard deviation of 0.98 meV, which is four spacings of the lower half of the modes. The modes have Bose–Einstein statistics, and the structure is frozen at every temperature. Anharmonicity, the long free paths of sound waves, any electrons' heat and a film's interfaces are left out.", "known_error": "It usually reads low, and it failed its check on films. For about 55 bulk oxide glasses at room temperature, it gave a median 0.8 of the measured value, and 0.65 to 1.1 for eight in ten. About a quarter of those were measured as diffusivities, which we multiplied by our own heat capacities. For 19 oxide and nitride films the median was 0.8 too, but that range was 0.5 to 1.6, and it predicted the changes between one laboratory's films no better than assuming none. In–Zn and In–Ga–Zn oxides read 0.45 to 0.75, and no oxide of Hf or Zr could be checked. Other temperatures are nearly unchecked, and the cold values can be much lower still, as Si₃N₄'s was at 100 K.", "at_300_k_w_per_m_k": 0.746, "along_x_y_and_z_at_300_k_w_per_m_k": [0.753, 0.737, 0.749], "by_temperature_w_per_m_k": {"100 K": 0.419, "150 K": 0.551, "200 K": 0.641, "250 K": 0.703, "300 K": 0.746, "400 K": 0.799, "500 K": 0.829, "600 K": 0.846}}, "dielectric_response": {"method": "Perturbation theory in r²SCAN+rVV10 by our DFT code, on a shifted 2×2×2 mesh, with the ions' part from the harmonic modes at Γ. One soft mode can dominate that part in a cell.", "known_error": "These weren't themselves checked against measurements. In 356 oxide cells both constants were a median 2% above those of a method in VASP, whose static constant erred by about 25% against measured oxides. That one was 1.6 to 1.8 times too high for five of nine films with much La or Zr, and only 0.4 to 0.6 of the four highest measured constants, those of Nb₂O₅, SrTa₂O₆, LaLuO₃ and a bismuth borate.", "electronic_dielectric_constant": 4.2, "static_dielectric_constant": 16.5, "mean_born_charges_e": {"O": -2.04, "Sn": 3.96, "Zn": 2.23}}, "notes_on_the_results": {"remarks": ["1 of the 6 melts showed Bragg peaks at first, and ended amorphous only when cooled again, faster."]}, "run_times": ["r²SCAN+rVV10 relaxation, perturbation theory with a field and Allen–Feldman sums in our DFT code (102 atoms): 692 s on 16 vCPUs (AMD EPYC)."]}